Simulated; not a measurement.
{"material": "TaS₂ on GaN(000-1)", "family": "contacts to nitride semiconductors", "design": {"semiconductor": "GaN", "face": "(000-1)", "contact": "TaS2"}, "name": "TaS₂ on GaN(000-1)", "semiconductor": "GaN", "semiconductor_face": "(000-1)", "contact": "TaS2", "contact_structure": "relaxed from COD 9007815", "contact_space_group": "P6_3/mmc", "spin": "none, so any magnetic order is left out", "terminating_element": null, "segregated_element": null, "method": "Periodic cells of alternating semiconductor and contact, each with two interfaces and its own orientation of the contact, which takes the strain. The learned potential PET-MAD chose each cell's endings and arrangement. Our DFT code then relaxed all but the semiconductor's middle in r²SCAN (PAW, 480 eV). A barrier joins r²SCAN's Fermi level to the bulk's HSE06 band edges through the electrostatic potential in that middle, with spin–orbit coupling in the valence edge. It is the named face's, and the interface energy is the mean of that face's and the opposite one's. The interface energy is against the bulk semiconductor and the strained contact, whose strain energy is the learned potential's, at the chemical potentials given, which are in the middle of any range that is left free, and against the pure element for any added atoms. That with no reservoir has each cell at the potentials that favour it least, of those that the two crystals allow. A relaxation has settled once its forces are under 0.12 eV/Å and the next step promises under 0.03 eV, or once they are under 0.35 eV/Å and two steps have gained under 0.03 eV.", "check_against_measurements": {"summary": "This method failed its comparison with measurements on such contacts. Against published electron barriers of 13 contacts on GaN and AlN, it was 1.16 eV off (root mean square), though studies of n-type and p-type layers differ by more than that among themselves. Within one study, the difference between two contacts was 1.00 eV off, which is worse than the 0.42 eV of predicting none. AlGaN₂, BN, most compounds and interface energies are unchecked. That comparison came before the search was made to favour stoichiometric faces, and a rerun of most of its cases was still worse than predicting none. The calculated gaps of GaN and AlN are 3.15 and 5.61 eV, against a measured 3.43 (Liu et al., MRS Proceedings) and 6.02 (Physical Review B 82, 075208, 2010). So these values are this method's, and aren't known to be a real contact's.", "properties": {}}, "notes": ["with one cell, the barrier is that of the arrangement found, and another search could give a different one", "on this polar face the barrier is rough, as the potential's slope in the semiconductor's middle is followed in a straight line to the face", "every interface is clean and at 0 K; the search lets the outer 3 to 4 Å of each crystal mix, which for a reactive metal can take up most or all of the contact, as that may be only 11 Å thick", "the search is short and can miss the lowest arrangement, and the barriers have no image lowering or band bending", "the k-mesh is shifted to leave out the zone's centre, so states at a band's very edge aren't sampled; a negative barrier means that the Fermi level lies in the band, and its size is rough", "VASP supplied the band edges' small steps from the k-mesh to the true extrema, and the spin–orbit shift", "in choosing the cells, any more or less N than a stoichiometric face has was priced at whichever end of the semiconductor's range of chemical potentials favours it least", "the search could add or remove outer atoms, so the element that meets the contact needn't be the one that usually ends this face"], "caution": "Some of these results are doubtful; see the notes after them.", "electron_barrier_eV": 0.27, "hole_barrier_eV": 2.88, "hse06_band_gap_eV": 3.15, "interface_energy_J_per_m2": 0.73, "interface_energy_with_no_reservoir_J_per_m2": 1.27, "values_are": "means over the cells", "cells_without_a_result": 0, "barrier_standard_error_eV": 0.27, "barrier_standard_error_is": "from the 0.27 eV by which such a contact's cells usually scatter", "chemical_potentials_against_the_elements_eV": {"Ga": -0.65, "N": -0.65, "Ta": -1.79, "S": -0.89}, "cells": [{"contact_face": "(0001)", "contact_strains_percent": [-4.4, -4.4], "area_angstrom2": 26.4, "formula": "Ga27N27S18Ta10", "electron_barrier_eV": 0.27, "hole_barrier_eV": 2.88, "interface_energy_J_per_m2": 0.73, "rough_electron_barrier_at_the_opposite_face_eV": -0.26, "k_mesh": [6, 6, 1], "largest_force_eV_per_angstrom": 0.027, "relaxation_settled": true, "thickest_mixed_layer_angstrom": 0.0, "contact_atoms": 28, "contact_atoms_over_3.6_angstrom_from_the_semiconductors": 21, "structure_from_the_learned_potential": {"lattice_angstrom": [[4.783, 2.761, 0.0], [-4.783, 2.761, 0.0], [-3.198, 0.026, 42.778]], "species": ["S", "S", "S", "Ta", "Ta", "Ta", "S", "S", "S", "Ga", "Ga", "Ga", "N", "N", "N", "Ga", "Ga", "Ga", "N", "N", "N", "Ga", "Ga", "Ga", "N", "N", "N", "Ga", "Ga", "Ga", "N", "N", "N", "Ga", "Ga", "Ga", "N", "N", "N", "Ga", "Ga", "Ga", "N", "N", "N", "Ga", "Ga", "Ga", "N", "N", "N", "Ga", "Ga", "Ga", "N", "N", "N", "Ga", "Ga", "Ga", "N", "N", "N", "Ta", "S", "S", "S", "Ta", "Ta", "Ta", "S", "S", "S", "S", "S", "S", "Ta", "Ta", "Ta", "S", "S", "S"], "cartesian_positions_angstrom": [[0.002, 0.009, -16.165], [-1.593, 2.77, -16.165], [1.596, 2.77, -16.165], [3.19, 1.847, -14.571], [1.596, 4.609, -14.571], [0.002, 1.847, -14.571], [1.599, 2.768, -12.966], [-1.59, 2.768, -12.966], [0.004, 0.007, -12.966], [4.785, 2.757, -10.651], [1.596, 2.757, -10.651], [-1.592, 2.757, -10.651], [-1.592, 0.916, -10.066], [1.596, 0.916, -10.066], [0.002, 3.678, -10.066], [1.595, 0.916, -8.068], [-1.593, 0.916, -8.068], [0.001, 3.677, -8.068], [1.595, 2.757, -7.477], [0.001, -0.005, -7.477], [-1.594, 2.757, -7.477], [-1.593, 2.76, -5.492], [0.001, -0.001, -5.492], [1.596, 2.76, -5.492], [-3.188, 3.68, -4.888], [3.189, 3.68, -4.887], [0.0, 3.68, -4.888], [-3.188, 3.682, -2.917], [3.188, 3.682, -2.917], [0.0, 3.682, -2.917], [-1.594, 2.761, -2.277], [0.0, 0.0, -2.277], [1.594, 2.761, -2.277], [-1.594, 2.761, -0.32], [0.0, 0.0, -0.32], [1.594, 2.761, -0.32], [-3.188, 3.682, 0.32], [3.188, 3.682, 0.32], [0.0, 3.682, 0.32], [-3.188, 3.682, 2.277], [3.188, 3.682, 2.277], [0.0, 3.682, 2.277], [-1.594, 2.761, 2.917], [0.0, 0.0, 2.917], [1.594, 2.761, 2.917], [-1.591, 2.766, 4.855], [-0.001, 0.004, 4.855], [1.595, 2.762, 4.855], [-3.189, 3.679, 5.517], [3.184, 3.687, 5.516], [0.004, 3.687, 5.517], [0.01, 3.692, 7.444], [3.178, 3.692, 7.443], [-3.189, 3.674, 7.444], [-1.575, 2.776, 8.114], [1.594, 2.743, 8.115], [4.762, 2.777, 8.115], [1.594, 2.63, 10.029], [-1.474, 2.837, 10.03], [-0.119, 0.074, 10.03], [0.11, 3.751, 10.745], [-1.704, 0.99, 10.745], [-3.188, 3.561, 10.744], [-3.186, 1.847, 11.997], [-1.553, 2.796, 13.558], [-0.044, 0.035, 13.559], [1.593, 2.721, 13.56], [-3.19, 1.849, 15.195], [3.187, 1.85, 15.218], [-0.001, 1.849, 15.218], [-1.607, 2.764, 16.798], [0.01, 0.003, 16.798], [1.593, 2.783, 16.798], [1.587, 0.942, 20.112], [-1.602, 0.942, 20.112], [-0.007, 3.703, 20.112], [3.181, 1.862, 21.712], [-0.007, 1.862, 21.712], [-3.196, 1.862, 21.712], [1.589, 0.944, 23.313], [-1.599, 0.944, 23.313], [-0.005, 3.705, 23.313]]}, "structure_relaxed_in_r2scan": {"lattice_angstrom": [[4.783, 2.761, 0.0], [-4.783, 2.761, 0.0], [-3.183, 0.029, 42.558]], "species": ["S", "S", "S", "Ta", "Ta", "Ta", "S", "S", "S", "Ga", "Ga", "Ga", "N", "N", "N", "Ga", "Ga", "Ga", "N", "N", "N", "Ga", "Ga", "Ga", "N", "N", "N", "Ga", "Ga", "Ga", "N", "N", "N", "Ga", "Ga", "Ga", "N", "N", "N", "Ga", "Ga", "Ga", "N", "N", "N", "Ga", "Ga", "Ga", "N", "N", "N", "Ga", "Ga", "Ga", "N", "N", "N", "Ga", "Ga", "Ga", "N", "N", "N", "Ta", "S", "S", "S", "Ta", "Ta", "Ta", "S", "S", "S", "S", "S", "S", "Ta", "Ta", "Ta", "S", "S", "S"], "cartesian_positions_angstrom": [[0.002, 0.006, -16.172], [-1.592, 2.767, -16.172], [1.596, 2.767, -16.172], [3.19, 1.849, -14.581], [1.596, 4.61, -14.581], [0.002, 1.849, -14.581], [1.596, 2.769, -12.97], [-1.592, 2.769, -12.97], [0.002, 0.008, -12.97], [4.784, 2.762, -10.688], [1.595, 2.762, -10.688], [-1.593, 2.762, -10.688], [-1.593, 0.921, -10.058], [1.595, 0.921, -10.058], [0.001, 3.682, -10.058], [1.595, 0.921, -8.096], [-1.594, 0.921, -8.096], [0.0, 3.682, -8.096], [1.595, 2.762, -7.465], [0.0, 0.001, -7.465], [-1.594, 2.762, -7.465], [-1.594, 2.762, -5.506], [0.0, 0.0, -5.506], [1.594, 2.762, -5.506], [-3.188, 3.682, -4.874], [3.188, 3.682, -4.874], [0.0, 3.682, -4.874], [-3.188, 3.682, -2.917], [3.188, 3.682, -2.917], [0.0, 3.682, -2.917], [-1.594, 2.761, -2.277], [0.0, 0.0, -2.277], [1.594, 2.761, -2.277], [-1.594, 2.761, -0.32], [0.0, 0.0, -0.32], [1.594, 2.761, -0.32], [-3.188, 3.682, 0.32], [3.188, 3.682, 0.32], [0.0, 3.682, 0.32], [-3.188, 3.682, 2.277], [3.188, 3.682, 2.277], [0.0, 3.682, 2.277], [-1.594, 2.761, 2.917], [0.0, 0.0, 2.917], [1.594, 2.761, 2.917], [-1.593, 2.763, 4.873], [-0.001, 0.002, 4.873], [1.594, 2.76, 4.873], [-3.188, 3.679, 5.508], [3.185, 3.684, 5.508], [0.003, 3.684, 5.508], [0.01, 3.689, 7.465], [3.178, 3.689, 7.465], [-3.189, 3.671, 7.465], [-1.576, 2.773, 8.096], [1.594, 2.741, 8.096], [4.764, 2.773, 8.096], [1.594, 2.643, 10.054], [-1.491, 2.823, 10.054], [-0.104, 0.062, 10.054], [0.103, 3.743, 10.714], [-1.698, 0.982, 10.714], [-3.189, 3.564, 10.713], [-3.189, 1.842, 12.067], [-1.574, 2.776, 13.594], [-0.021, 0.015, 13.594], [1.593, 2.74, 13.594], [-3.189, 1.843, 15.242], [3.188, 1.843, 15.253], [-0.001, 1.843, 15.253], [-1.594, 2.764, 16.847], [-0.002, 0.002, 16.847], [1.594, 2.762, 16.847], [1.587, 0.933, 20.064], [-1.602, 0.933, 20.064], [-0.008, 3.694, 20.064], [3.18, 1.861, 21.664], [-0.007, 1.861, 21.664], [-3.196, 1.86, 21.663], [1.587, 0.933, 23.262], [-1.602, 0.933, 23.263], [-0.008, 3.694, 23.263]]}}], "notes_on_the_results": {"notes": ["at electron barriers under 0.29 eV the Fermi level is inside r²SCAN's own conduction band, whose electrons may hold the barrier up", "the search could add or remove atoms at the chemical potentials given, as if from a reservoir, and the interface energy includes what that gained; had the two crystals been their only source, with pure elements left over, the same cells would give 1.27 J/m², or less if those elements reacted in turn"]}, "run_times": ["structure search with the learned potential PET-MAD, 2 runs (82 to 190 atoms): 322 to 786 s each on 16 vCPUs (AMD EPYC).", "r²SCAN relaxation in our DFT code (82 atoms): 188 s on 16 vCPUs (Intel Xeon).", "r²SCAN single point in our DFT code (82 atoms): 401 s on 16 vCPUs (Intel Xeon)."]}